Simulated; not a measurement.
{"material": "Ni₂Si on c-BN(110)", "family": "contacts to nitride semiconductors", "design": {"semiconductor": "c-BN", "face": "(110)", "contact": "Ni2Si"}, "name": "Ni₂Si on c-BN(110)", "semiconductor": "c-BN", "semiconductor_face": "(110)", "contact": "Ni2Si", "contact_structure": "Co₂Si type", "contact_space_group": "Pnma", "spin": "none, so any magnetic order is left out", "terminating_element": null, "segregated_element": null, "method": "Periodic cells of alternating semiconductor and contact, each with two interfaces and its own orientation of the contact, which takes the strain. The learned potential PET-MAD chose each cell's endings and arrangement. Our DFT code then relaxed all but the semiconductor's middle in r²SCAN (PAW, 480 eV). A barrier joins r²SCAN's Fermi level to the bulk's HSE06 band edges through the electrostatic potential in that middle, with spin–orbit coupling in the valence edge. It and the interface energy are means of the cell's two interfaces. The interface energy is against the bulk semiconductor and the strained contact, whose strain energy is the learned potential's, at the chemical potentials given, which are in the middle of any range that is left free, and against the pure element for any added atoms. That with no reservoir has each cell at the potentials that favour it least, of those that the two crystals allow. A relaxation has settled once its forces are under 0.12 eV/Å and the next step promises under 0.03 eV, or once they are under 0.35 eV/Å and two steps have gained under 0.03 eV.", "check_against_measurements": {"summary": "This method failed its comparison with measurements on such contacts. Against published electron barriers of 13 contacts on GaN and AlN, it was 1.16 eV off (root mean square), though studies of n-type and p-type layers differ by more than that among themselves. Within one study, the difference between two contacts was 1.00 eV off, which is worse than the 0.42 eV of predicting none. AlGaN₂, BN, most compounds and interface energies are unchecked. That comparison came before the search was made to favour stoichiometric faces, and a rerun of most of its cases was still worse than predicting none. The calculated gaps of GaN and AlN are 3.15 and 5.61 eV, against a measured 3.43 (Liu et al., MRS Proceedings) and 6.02 (Physical Review B 82, 075208, 2010). So these values are this method's, and aren't known to be a real contact's.", "properties": {}}, "notes": ["every interface is clean and at 0 K; the search lets the outer 3 to 4 Å of each crystal mix, which for a reactive metal can take up most or all of the contact, as that may be only 11 Å thick", "the search is short and can miss the lowest arrangement, and the barriers have no image lowering or band bending", "the k-mesh is shifted to leave out the zone's centre, so states at a band's very edge aren't sampled; a negative barrier means that the Fermi level lies in the band, and its size is rough", "VASP supplied the band edges' small steps from the k-mesh to the true extrema, and the spin–orbit shift", "in choosing the cells, any more or less N than a stoichiometric face has was priced at whichever end of the semiconductor's range of chemical potentials favours it least"], "electron_barrier_eV": 2.88, "hole_barrier_eV": 2.9, "hse06_band_gap_eV": 5.78, "interface_energy_J_per_m2": 3.85, "interface_energy_with_no_reservoir_J_per_m2": 3.94, "values_are": "means over the cells", "cells_without_a_result": 0, "barrier_standard_error_eV": 0.34, "barrier_standard_error_is": "from these cells' scatter", "chemical_potentials_against_the_elements_eV": {"B": -1.32, "N": -1.32, "Ni": -0.4, "Si": -0.79}, "cells": [{"contact_face": "(001)", "contact_strains_percent": [3.6, -2.3], "area_angstrom2": 36.9, "formula": "B56N56Ni32Si16", "electron_barrier_eV": 3.22, "hole_barrier_eV": 2.56, "interface_energy_J_per_m2": 3.82, "k_mesh": [4, 4, 1], "largest_force_eV_per_angstrom": 0.26, "relaxation_settled": true, "thickest_mixed_layer_angstrom": 0.0, "contact_atoms": 48, "contact_atoms_over_3.6_angstrom_from_the_semiconductors": 32, "structure_from_the_learned_potential": {"lattice_angstrom": [[5.11, 3.613, 0.0], [-5.11, 3.613, 0.0], [-4.338, 0.007, 32.491]], "species": ["Ni", "Ni", "Si", "Si", "Ni", "Ni", "Ni", "Ni", "Si", "Si", "Ni", "Ni", "B", "B", "N", "N", "N", "N", "B", "B", "N", "N", "B", "B", "N", "N", "B", "B", "B", "B", "N", "N", "B", "B", "N", "N", "N", "N", "N", "B", "N", "B", "B", "B", "N", "N", "N", "N", "B", "B", "B", "B", "N", "N", "N", "N", "B", "B", "B", "B", "N", "N", "N", "N", "B", "B", "B", "B", "N", "N", "N", "N", "B", "B", "B", "B", "N", "N", "N", "N", "B", "B", "B", "B", "N", "N", "N", "N", "B", "B", "B", "B", "N", "N", "B", "B", "N", "B", "N", "B", "N", "N", "B", "B", "N", "N", "B", "B", "B", "B", "N", "B", "N", "B", "N", "N", "B", "B", "N", "N", "N", "B", "N", "B", "Ni", "Ni", "Si", "Si", "Ni", "Ni", "Ni", "Ni", "Si", "Si", "Ni", "Ni", "Ni", "Ni", "Si", "Si", "Ni", "Ni", "Ni", "Ni", "Si", "Si", "Ni", "Ni", "Ni", "Ni", "Si", "Si", "Ni", "Ni", "Ni", "Ni", "Si", "Si", "Ni", "Ni"], "cartesian_positions_angstrom": [[1.13, 1.791, -12.278], [1.13, 5.405, -12.278], [-1.192, 5.441, -11.958], [-1.192, 1.828, -11.958], [-2.53, 3.673, -11.251], [2.58, 3.673, -11.251], [-5.032, 3.62, -10.741], [0.078, 3.62, -10.741], [1.36, 1.82, -9.949], [1.36, 5.434, -9.95], [-1.47, 2.065, -9.732], [-1.471, 5.679, -9.731], [-0.028, 3.665, -8.294], [-0.024, 0.052, -8.296], [-3.826, 4.492, -8.296], [1.281, 4.492, -8.3], [-1.297, 4.482, -8.237], [-1.295, 0.868, -8.237], [-2.533, 3.657, -8.199], [2.577, 3.659, -8.198], [-0.001, 2.686, -7.052], [-0.004, 6.299, -7.054], [1.272, 1.801, -7.019], [1.274, 5.417, -7.024], [-2.557, 2.684, -7.019], [2.546, 2.685, -7.019], [-1.28, 5.408, -7.005], [-1.274, 1.794, -7.006], [-0.003, 3.609, -5.744], [-0.006, -0.011, -5.743], [1.271, 0.891, -5.745], [1.275, 4.511, -5.748], [-2.555, 3.608, -5.728], [2.553, 3.609, -5.728], [-1.28, 0.892, -5.734], [-1.281, 4.506, -5.734], [-0.002, 2.704, -4.476], [-0.001, 6.315, -4.474], [-2.558, 2.705, -4.47], [1.273, 1.801, -4.459], [2.549, 2.705, -4.47], [1.276, 5.414, -4.459], [-1.277, 1.799, -4.461], [-1.28, 5.414, -4.463], [1.278, 4.517, -3.194], [-1.278, 4.517, -3.194], [-1.278, 0.903, -3.194], [1.278, 0.903, -3.194], [-2.555, 3.613, -3.194], [0.0, 0.0, -3.194], [0.0, 3.613, -3.194], [2.555, 3.613, -3.194], [-2.555, 2.71, -1.916], [0.0, 6.323, -1.916], [0.0, 2.71, -1.916], [2.555, 2.71, -1.916], [-1.278, 5.42, -1.916], [1.278, 1.807, -1.916], [1.278, 5.42, -1.916], [-1.278, 1.807, -1.916], [-1.278, 4.517, -0.639], [1.278, 0.903, -0.639], [1.278, 4.517, -0.639], [-1.278, 0.903, -0.639], [-5.11, 3.613, -0.639], [2.555, 3.613, -0.639], [-2.555, 3.613, -0.639], [0.0, 3.613, -0.639], [0.0, 6.323, 0.639], [2.555, 2.71, 0.639], [-2.555, 2.71, 0.639], [0.0, 2.71, 0.639], [1.278, 1.807, 0.639], [-1.278, 1.807, 0.639], [-1.278, 5.42, 0.639], [1.278, 5.42, 0.639], [1.278, 0.903, 1.916], [-1.278, 0.903, 1.916], [-1.278, 4.517, 1.916], [1.278, 4.517, 1.916], [2.555, 3.613, 1.916], [0.0, 3.613, 1.916], [-5.11, 3.613, 1.916], [-2.555, 3.613, 1.916], [2.555, 2.71, 3.194], [0.0, 2.71, 3.194], [0.0, 6.323, 3.194], [-2.555, 2.71, 3.194], [-1.278, 1.807, 3.194], [1.278, 5.42, 3.194], [1.278, 1.807, 3.194], [-1.278, 5.42, 3.194], [-1.277, 0.9, 4.466], [-1.271, 4.518, 4.472], [-2.549, 3.613, 4.459], [2.554, 3.61, 4.463], [1.278, 0.896, 4.476], [0.003, 3.61, 4.458], [1.275, 4.516, 4.474], [0.001, -0.003, 4.457], [2.549, 2.694, 5.733], [-2.55, 2.709, 5.737], [-1.274, 1.802, 5.726], [-1.273, 5.421, 5.728], [-0.0, 2.707, 5.746], [0.006, 6.316, 5.743], [1.285, 5.415, 5.747], [1.271, 1.8, 5.74], [-2.564, 3.613, 7.009], [2.553, 3.607, 7.009], [-1.283, 4.496, 7.01], [0.007, 0.003, 7.015], [-1.271, 0.885, 7.019], [-0.006, 3.617, 7.021], [1.271, 4.503, 7.062], [1.276, 0.891, 7.046], [-1.31, 5.463, 8.194], [-1.309, 1.856, 8.202], [-2.544, 2.684, 8.236], [2.569, 2.681, 8.243], [-0.011, 2.687, 8.293], [1.302, 5.478, 8.302], [-0.012, 6.296, 8.285], [1.3, 1.864, 8.291], [-2.346, 3.882, 9.729], [2.764, 3.882, 9.731], [-0.064, 3.641, 9.942], [-0.064, 0.026, 9.94], [1.212, 5.439, 10.739], [1.212, 1.825, 10.736], [-1.289, 5.485, 11.248], [-1.289, 1.872, 11.248], [-2.625, 3.643, 11.954], [2.485, 3.643, 11.954], [0.16, 3.607, 12.276], [-4.95, 3.607, 12.275], [1.845, 1.821, 13.194], [1.845, 5.435, 13.195], [-0.447, 1.813, 13.523], [-0.447, 5.427, 13.523], [3.352, 3.626, 14.177], [-1.758, 3.626, 14.177], [0.796, 3.63, 14.799], [-4.314, 3.63, 14.799], [2.115, 1.822, 15.455], [2.115, 5.435, 15.456], [-0.696, 1.822, 15.8], [-0.696, 5.435, 15.8], [2.761, 3.628, 16.689], [-2.349, 3.628, 16.689], [-0.047, 3.628, 17.03], [5.063, 3.628, 17.03], [1.269, 1.821, 17.687], [1.269, 5.434, 17.688], [-1.29, 1.818, 18.312], [-1.29, 5.431, 18.312], [2.513, 3.619, 18.965], [-2.597, 3.619, 18.965], [0.219, 3.626, 19.29], [-4.891, 3.626, 19.29]]}, "structure_relaxed_in_r2scan": {"lattice_angstrom": [[5.11, 3.613, 0.0], [-5.11, 3.613, 0.0], [-4.465, -0.002, 32.481]], "species": ["Ni", "Ni", "Si", "Si", "Ni", "Ni", "Ni", "Ni", "Si", "Si", "Ni", "Ni", "B", "B", "N", "N", "N", "N", "B", "B", "N", "N", "B", "B", "N", "N", "B", "B", "B", "B", "N", "N", "B", "B", "N", "N", "N", "N", "N", "B", "N", "B", "B", "B", "N", "N", "N", "N", "B", "B", "B", "B", "N", "N", "N", "N", "B", "B", "B", "B", "N", "N", "N", "N", "B", "B", "B", "B", "N", "N", "N", "N", "B", "B", "B", "B", "N", "N", "N", "N", "B", "B", "B", "B", "N", "N", "N", "N", "B", "B", "B", "B", "N", "N", "B", "B", "N", "B", "N", "B", "N", "N", "B", "B", "N", "N", "B", "B", "B", "B", "N", "B", "N", "B", "N", "N", "B", "B", "N", "N", "N", "B", "N", "B", "Ni", "Ni", "Si", "Si", "Ni", "Ni", "Ni", "Ni", "Si", "Si", "Ni", "Ni", "Ni", "Ni", "Si", "Si", "Ni", "Ni", "Ni", "Ni", "Si", "Si", "Ni", "Ni", "Ni", "Ni", "Si", "Si", "Ni", "Ni", "Ni", "Ni", "Si", "Si", "Ni", "Ni"], "cartesian_positions_angstrom": [[1.18, 1.827, -12.288], [1.18, 5.44, -12.288], [-1.132, 5.477, -11.956], [-1.132, 1.864, -11.956], [-2.474, 3.71, -11.312], [2.636, 3.71, -11.312], [-5.013, 3.655, -10.726], [0.097, 3.654, -10.727], [1.392, 1.873, -9.924], [1.392, 5.486, -9.923], [-1.457, 2.083, -9.748], [-1.457, 5.697, -9.749], [-0.028, 3.669, -8.329], [-0.03, 0.05, -8.326], [-3.829, 4.492, -8.303], [1.285, 4.494, -8.301], [-1.296, 4.503, -8.245], [-1.296, 0.889, -8.242], [-2.526, 3.65, -8.227], [2.585, 3.647, -8.223], [-0.003, 2.709, -7.057], [-0.004, 6.316, -7.054], [1.271, 1.809, -7.034], [1.275, 5.424, -7.031], [-2.558, 2.702, -7.016], [2.549, 2.699, -7.012], [-1.28, 5.423, -7.02], [-1.278, 1.809, -7.017], [0.0, 3.618, -5.758], [-0.002, 0.005, -5.759], [1.276, 0.898, -5.754], [1.274, 4.515, -5.752], [-2.554, 3.62, -5.74], [2.55, 3.619, -5.738], [-1.28, 0.902, -5.735], [-1.274, 4.519, -5.737], [-0.002, 2.711, -4.478], [-0.002, 6.324, -4.479], [-2.552, 2.714, -4.469], [1.275, 1.806, -4.477], [2.556, 2.711, -4.469], [1.277, 5.422, -4.475], [-1.277, 1.804, -4.466], [-1.276, 5.417, -4.466], [1.278, 4.517, -3.194], [-1.278, 4.517, -3.194], [-1.278, 0.903, -3.194], [1.278, 0.903, -3.194], [-2.555, 3.613, -3.194], [0.0, 0.0, -3.194], [0.0, 3.613, -3.194], [2.555, 3.613, -3.194], [-2.555, 2.71, -1.916], [0.0, 6.323, -1.916], [0.0, 2.71, -1.916], [2.555, 2.71, -1.916], [-1.278, 5.42, -1.916], [1.278, 1.807, -1.916], [1.278, 5.42, -1.916], [-1.278, 1.807, -1.916], [-1.278, 4.517, -0.639], [1.278, 0.903, -0.639], [1.278, 4.517, -0.639], [-1.278, 0.903, -0.639], [-5.11, 3.613, -0.639], [2.555, 3.613, -0.639], [-2.555, 3.613, -0.639], [0.0, 3.613, -0.639], [0.0, 6.323, 0.639], [2.555, 2.71, 0.639], [-2.555, 2.71, 0.639], [0.0, 2.71, 0.639], [1.278, 1.807, 0.639], [-1.278, 1.807, 0.639], [-1.278, 5.42, 0.639], [1.278, 5.42, 0.639], [1.278, 0.903, 1.916], [-1.278, 0.903, 1.916], [-1.278, 4.517, 1.916], [1.278, 4.517, 1.916], [2.555, 3.613, 1.916], [0.0, 3.613, 1.916], [-5.11, 3.613, 1.916], [-2.555, 3.613, 1.916], [2.555, 2.71, 3.194], [0.0, 2.71, 3.194], [0.0, 6.323, 3.194], [-2.555, 2.71, 3.194], [-1.278, 1.807, 3.194], [1.278, 5.42, 3.194], [1.278, 1.807, 3.194], [-1.278, 5.42, 3.194], [-1.27, 0.906, 4.467], [-1.268, 4.522, 4.466], [-2.549, 3.618, 4.466], [2.561, 3.612, 4.469], [1.277, 0.903, 4.476], [0.003, 3.613, 4.47], [1.28, 4.514, 4.48], [0.003, -0.001, 4.472], [2.56, 2.71, 5.74], [-2.544, 2.711, 5.733], [-1.266, 1.812, 5.737], [-1.265, 5.431, 5.733], [0.009, 2.714, 5.748], [0.015, 6.323, 5.747], [1.29, 5.426, 5.758], [1.282, 1.813, 5.756], [-2.542, 3.617, 7.018], [2.566, 3.619, 7.018], [-1.259, 4.512, 7.009], [0.016, -0.0, 7.032], [-1.261, 0.892, 7.012], [0.013, 3.614, 7.033], [1.288, 4.509, 7.048], [1.29, 0.9, 7.053], [-1.295, 5.45, 8.227], [-1.292, 1.839, 8.225], [-2.52, 2.694, 8.242], [2.592, 2.698, 8.24], [0.009, 2.687, 8.304], [1.322, 5.47, 8.32], [0.008, 6.292, 8.3], [1.322, 1.864, 8.322], [-2.364, 3.89, 9.746], [2.746, 3.892, 9.746], [-0.103, 3.68, 9.923], [-0.104, 0.066, 9.921], [1.194, 5.462, 10.724], [1.194, 1.849, 10.724], [-1.342, 5.516, 11.31], [-1.341, 1.902, 11.31], [-2.681, 3.67, 11.954], [2.43, 3.67, 11.954], [0.118, 3.633, 12.286], [-4.992, 3.633, 12.285], [1.796, 1.853, 13.183], [1.797, 5.466, 13.183], [-0.47, 1.831, 13.542], [-0.47, 5.444, 13.542], [3.31, 3.64, 14.164], [-1.8, 3.64, 14.164], [0.751, 3.643, 14.833], [-4.359, 3.643, 14.833], [2.088, 1.832, 15.435], [2.089, 5.446, 15.435], [-0.743, 1.83, 15.808], [-0.743, 5.444, 15.808], [2.7, 3.637, 16.672], [-2.411, 3.637, 16.672], [-0.133, 3.639, 17.044], [4.977, 3.639, 17.044], [1.204, 1.835, 17.645], [1.204, 5.449, 17.645], [-1.358, 1.832, 18.314], [-1.358, 5.446, 18.315], [2.42, 3.636, 18.937], [-2.689, 3.636, 18.937], [0.152, 3.658, 19.296], [-4.958, 3.658, 19.296]]}}, {"contact_face": "(010)", "contact_strains_percent": [3.6, 3.1], "area_angstrom2": 36.9, "formula": "B60N60Ni34Si18", "electron_barrier_eV": 2.54, "hole_barrier_eV": 3.24, "interface_energy_J_per_m2": 3.88, "k_mesh": [6, 4, 1], "largest_force_eV_per_angstrom": 0.23, "relaxation_settled": true, "thickest_mixed_layer_angstrom": 0.0, "contact_atoms": 52, "contact_atoms_over_3.6_angstrom_from_the_semiconductors": 40, "structure_from_the_learned_potential": {"lattice_angstrom": [[5.11, 0.0, 0.0], [0.0, 7.227, 0.0], [-0.012, -0.003, 35.7]], "species": ["Ni", "Ni", "Ni", "Si", "Si", "Ni", "Si", "Ni", "Ni", "Si", "Ni", "N", "B", "N", "N", "N", "B", "B", "B", "N", "N", "B", "N", "B", "N", "B", "B", "N", "N", "N", "B", "N", "B", "B", "B", "N", "B", "N", "B", "B", "B", "N", "N", "B", "N", "B", "N", "B", "N", "N", "B", "N", "N", "N", "N", "B", "B", "B", "B", "N", "N", "N", "N", "B", "B", "B", "B", "N", "N", "N", "N", "B", "B", "B", "B", "N", "N", "N", "N", "B", "B", "B", "B", "N", "N", "N", "N", "B", "B", "B", "B", "N", "N", "N", "N", "B", "B", "B", "B", "B", "B", "N", "B", "B", "N", "N", "N", "B", "N", "B", "B", "N", "N", "N", "B", "B", "B", "B", "N", "B", "N", "N", "N", "B", "B", "B", "N", "N", "N", "B", "N", "Ni", "Si", "Ni", "Si", "Ni", "Ni", "Si", "Si", "Ni", "Ni", "Ni", "Ni", "Si", "Si", "Ni", "Ni", "Ni", "Ni", "Si", "Si", "Ni", "Ni", "Ni", "Ni", "Si", "Si", "Ni", "Ni", "Ni", "Ni", "Si", "Si", "Ni", "Ni", "Ni", "Ni", "Si", "Si", "Ni", "Ni", "Ni"], "cartesian_positions_angstrom": [[3.808, 7.083, -13.277], [1.205, 4.499, -13.136], [4.317, 2.464, -13.096], [0.959, 6.851, -13.076], [3.535, 4.789, -13.026], [1.743, 1.843, -12.979], [3.441, 1.07, -11.467], [2.39, 6.204, -11.461], [4.936, 5.596, -11.344], [0.268, 3.382, -11.34], [2.618, 3.545, -11.318], [0.024, 2.632, -9.611], [3.809, 1.784, -9.576], [2.552, 2.68, -9.533], [2.537, 6.249, -9.504], [5.1, 6.268, -9.502], [3.831, 5.512, -9.432], [1.259, 5.523, -9.417], [1.303, 1.967, -9.313], [3.832, 4.466, -8.315], [1.273, 0.887, -8.311], [5.089, 0.004, -8.307], [1.268, 4.472, -8.306], [2.565, -0.002, -8.3], [3.832, 0.886, -8.303], [-0.007, 3.603, -8.297], [2.559, 3.606, -8.282], [-0.001, 2.694, -7.025], [2.549, 6.307, -7.016], [-0.001, 6.313, -7.018], [3.83, 1.789, -7.014], [2.55, 2.692, -7.005], [3.832, 5.413, -7.001], [1.273, 5.413, -6.995], [1.274, 1.81, -6.973], [1.274, 4.507, -5.743], [-0.004, 3.611, -5.735], [3.826, 0.897, -5.744], [2.555, -0.009, -5.731], [-0.006, -0.006, -5.733], [2.556, 3.612, -5.732], [3.832, 4.509, -5.746], [1.275, 0.895, -5.749], [3.828, 1.8, -4.457], [5.103, 2.707, -4.472], [1.27, 5.418, -4.454], [2.552, 6.317, -4.467], [3.835, 5.419, -4.458], [-0.003, 6.327, -4.465], [2.562, 2.716, -4.468], [1.284, 1.809, -4.457], [3.832, 4.517, -3.194], [3.832, 0.903, -3.194], [1.278, 4.517, -3.194], [1.278, 0.903, -3.194], [0.0, 0.0, -3.194], [0.0, 3.613, -3.194], [2.555, 0.0, -3.194], [2.555, 3.613, -3.194], [0.0, 6.323, -1.916], [0.0, 2.71, -1.916], [2.555, 6.323, -1.916], [2.555, 2.71, -1.916], [1.278, 1.807, -1.916], [1.278, 5.42, -1.916], [3.832, 1.807, -1.916], [3.832, 5.42, -1.916], [1.278, 0.903, -0.639], [1.278, 4.517, -0.639], [3.832, 0.903, -0.639], [3.832, 4.517, -0.639], [2.555, 3.613, -0.639], [2.555, 7.227, -0.639], [5.11, 3.613, -0.639], [5.11, 7.227, -0.639], [2.555, 2.71, 0.639], [2.555, 6.323, 0.639], [0.0, 2.71, 0.639], [0.0, 6.323, 0.639], [3.832, 5.42, 0.639], [3.832, 1.807, 0.639], [1.278, 5.42, 0.639], [1.278, 1.807, 0.639], [3.832, 4.517, 1.916], [3.832, 0.903, 1.916], [1.278, 4.517, 1.916], [1.278, 0.903, 1.916], [0.0, 0.0, 1.916], [0.0, 3.613, 1.916], [2.555, 0.0, 1.916], [2.555, 3.613, 1.916], [0.0, 6.323, 3.194], [0.0, 2.71, 3.194], [2.555, 6.323, 3.194], [2.555, 2.71, 3.194], [1.278, 1.807, 3.194], [1.278, 5.42, 3.194], [3.832, 1.807, 3.194], [3.832, 5.42, 3.194], [2.554, 3.613, 4.455], [5.108, -0.004, 4.456], [1.276, 4.517, 4.469], [2.556, -0.004, 4.458], [5.11, 3.612, 4.459], [1.275, 0.902, 4.467], [3.832, 4.514, 4.472], [3.832, 0.901, 4.471], [1.276, 1.811, 5.703], [2.551, 2.707, 5.738], [1.278, 5.416, 5.725], [3.831, 5.409, 5.731], [2.556, 6.315, 5.75], [5.108, 6.313, 5.743], [5.108, 2.704, 5.759], [3.829, 1.799, 5.737], [0.003, 3.61, 7.027], [2.556, 3.604, 7.022], [2.567, 0.004, 7.032], [3.832, 0.89, 7.029], [5.089, 0.01, 7.031], [1.274, 4.482, 7.04], [1.276, 0.878, 7.045], [3.833, 4.464, 7.052], [1.31, 1.961, 8.044], [1.26, 5.538, 8.143], [3.825, 5.518, 8.165], [5.095, 6.271, 8.218], [2.537, 6.259, 8.232], [2.553, 2.681, 8.269], [3.813, 1.784, 8.312], [0.033, 2.634, 8.333], [2.614, 3.55, 10.053], [0.262, 3.385, 10.068], [4.923, 5.597, 10.072], [3.434, 1.075, 10.197], [2.38, 6.208, 10.194], [1.737, 1.841, 11.712], [3.521, 4.793, 11.758], [0.945, 6.852, 11.806], [4.311, 2.47, 11.825], [1.192, 4.501, 11.869], [3.796, 7.087, 12.007], [4.8, 5.436, 13.659], [3.012, 1.246, 13.617], [0.574, 3.145, 13.615], [2.846, 3.569, 13.614], [0.302, 0.849, 13.629], [2.217, 6.095, 13.688], [1.753, 1.874, 15.443], [3.464, 4.838, 15.437], [0.901, 6.769, 15.429], [4.308, 2.517, 15.398], [3.724, 7.174, 15.402], [1.169, 4.435, 15.438], [4.795, 5.499, 17.215], [3.1, 1.223, 17.216], [0.501, 3.159, 17.216], [2.826, 3.54, 17.216], [0.265, 0.836, 17.216], [2.246, 6.137, 17.216], [1.752, 1.873, 18.988], [3.463, 4.836, 18.994], [0.9, 6.767, 19.002], [4.307, 2.516, 19.034], [3.724, 7.172, 19.03], [1.169, 4.433, 18.994], [4.8, 5.432, 20.771], [3.009, 1.242, 20.815], [0.572, 3.143, 20.816], [2.844, 3.565, 20.818], [0.3, 0.846, 20.802], [2.216, 6.092, 20.742]]}, "structure_relaxed_in_r2scan": {"lattice_angstrom": [[5.11, 0.0, 0.0], [0.0, 7.227, 0.0], [-0.005, -0.007, 35.759]], "species": ["Ni", "Ni", "Ni", "Si", "Si", "Ni", "Si", "Ni", "Ni", "Si", "Ni", "N", "B", "N", "N", "N", "B", "B", "B", "N", "N", "B", "N", "B", "N", "B", "B", "N", "N", "N", "B", "N", "B", "B", "B", "N", "B", "N", "B", "B", "B", "N", "N", "B", "N", "B", "N", "B", "N", "N", "B", "N", "N", "N", "N", "B", "B", "B", "B", "N", "N", "N", "N", "B", "B", "B", "B", "N", "N", "N", "N", "B", "B", "B", "B", "N", "N", "N", "N", "B", "B", "B", "B", "N", "N", "N", "N", "B", "B", "B", "B", "N", "N", "N", "N", "B", "B", "B", "B", "B", "B", "N", "B", "B", "N", "N", "N", "B", "N", "B", "B", "N", "N", "N", "B", "B", "B", "B", "N", "B", "N", "N", "N", "B", "B", "B", "N", "N", "N", "B", "N", "Ni", "Si", "Ni", "Si", "Ni", "Ni", "Si", "Si", "Ni", "Ni", "Ni", "Ni", "Si", "Si", "Ni", "Ni", "Ni", "Ni", "Si", "Si", "Ni", "Ni", "Ni", "Ni", "Si", "Si", "Ni", "Ni", "Ni", "Ni", "Si", "Si", "Ni", "Ni", "Ni", "Ni", "Si", "Si", "Ni", "Ni", "Ni"], "cartesian_positions_angstrom": [[3.816, 7.134, -13.283], [1.19, 4.469, -13.171], [4.35, 2.534, -13.116], [0.927, 6.826, -13.089], [3.49, 4.853, -13.06], [1.79, 1.799, -13.008], [3.473, 1.115, -11.489], [2.382, 6.277, -11.491], [4.889, 5.594, -11.367], [0.31, 3.411, -11.333], [2.677, 3.627, -11.321], [0.046, 2.646, -9.614], [3.819, 1.795, -9.6], [2.555, 2.691, -9.549], [2.524, 6.284, -9.509], [5.088, 6.286, -9.501], [3.814, 5.508, -9.485], [1.248, 5.543, -9.439], [1.314, 1.966, -9.33], [3.833, 4.481, -8.326], [1.279, 0.904, -8.306], [5.09, 0.022, -8.331], [1.271, 4.493, -8.314], [2.559, 0.015, -8.323], [3.831, 0.903, -8.306], [0.0, 3.616, -8.315], [2.56, 3.617, -8.309], [-0.003, 2.706, -7.028], [2.556, 6.321, -7.024], [0.0, 6.328, -7.021], [3.828, 1.801, -7.027], [2.554, 2.711, -7.014], [3.836, 5.421, -7.025], [1.274, 5.425, -7.017], [1.279, 1.819, -6.992], [1.281, 4.515, -5.746], [-0.001, 3.618, -5.751], [3.837, 0.896, -5.747], [2.557, -0.002, -5.752], [-0.001, -0.009, -5.743], [2.556, 3.607, -5.742], [3.829, 4.514, -5.752], [1.274, 0.901, -5.744], [3.837, 1.805, -4.473], [5.112, 2.714, -4.474], [1.279, 5.423, -4.468], [2.556, 6.328, -4.472], [3.828, 5.418, -4.471], [-0.004, 6.318, -4.464], [2.556, 2.706, -4.464], [1.276, 1.807, -4.466], [3.832, 4.517, -3.194], [3.832, 0.903, -3.194], [1.278, 4.517, -3.194], [1.278, 0.903, -3.194], [0.0, 0.0, -3.194], [0.0, 3.613, -3.194], [2.555, 0.0, -3.194], [2.555, 3.613, -3.194], [0.0, 6.323, -1.916], [0.0, 2.71, -1.916], [2.555, 6.323, -1.916], [2.555, 2.71, -1.916], [1.278, 1.807, -1.916], [1.278, 5.42, -1.916], [3.832, 1.807, -1.916], [3.832, 5.42, -1.916], [1.278, 0.903, -0.639], [1.278, 4.517, -0.639], [3.832, 0.903, -0.639], [3.832, 4.517, -0.639], [2.555, 3.613, -0.639], [2.555, 7.227, -0.639], [5.11, 3.613, -0.639], [5.11, 7.227, -0.639], [2.555, 2.71, 0.639], [2.555, 6.323, 0.639], [0.0, 2.71, 0.639], [0.0, 6.323, 0.639], [3.832, 5.42, 0.639], [3.832, 1.807, 0.639], [1.278, 5.42, 0.639], [1.278, 1.807, 0.639], [3.832, 4.517, 1.916], [3.832, 0.903, 1.916], [1.278, 4.517, 1.916], [1.278, 0.903, 1.916], [0.0, 0.0, 1.916], [0.0, 3.613, 1.916], [2.555, 0.0, 1.916], [2.555, 3.613, 1.916], [0.0, 6.323, 3.194], [0.0, 2.71, 3.194], [2.555, 6.323, 3.194], [2.555, 2.71, 3.194], [1.278, 1.807, 3.194], [1.278, 5.42, 3.194], [3.832, 1.807, 3.194], [3.832, 5.42, 3.194], [2.554, 3.612, 4.469], [5.108, -0.003, 4.471], [1.277, 4.517, 4.473], [2.558, -0.0, 4.47], [5.11, 3.613, 4.473], [1.277, 0.904, 4.472], [3.833, 4.511, 4.469], [3.834, 0.903, 4.472], [1.282, 1.817, 5.723], [2.554, 2.714, 5.74], [1.274, 5.426, 5.745], [3.835, 5.421, 5.742], [2.556, 6.323, 5.742], [5.109, 6.326, 5.743], [5.112, 2.708, 5.755], [3.831, 1.806, 5.754], [-0.002, 3.617, 7.041], [2.566, 3.619, 7.036], [2.561, 0.014, 7.043], [3.83, 0.907, 7.034], [5.086, 0.022, 7.053], [1.273, 4.489, 7.04], [1.278, 0.901, 7.036], [3.835, 4.488, 7.046], [1.314, 1.966, 8.057], [1.249, 5.542, 8.162], [3.813, 5.512, 8.209], [5.09, 6.287, 8.224], [2.522, 6.287, 8.233], [2.554, 2.692, 8.276], [3.821, 1.8, 8.327], [0.048, 2.649, 8.341], [2.677, 3.628, 10.047], [0.308, 3.412, 10.059], [4.886, 5.595, 10.091], [3.472, 1.116, 10.214], [2.38, 6.278, 10.216], [1.787, 1.799, 11.731], [3.487, 4.853, 11.785], [0.925, 6.826, 11.814], [4.348, 2.534, 11.841], [1.187, 4.469, 11.896], [3.814, 7.134, 12.008], [4.797, 5.419, 13.677], [3.105, 1.301, 13.636], [0.63, 3.121, 13.638], [2.879, 3.614, 13.632], [0.33, 0.837, 13.651], [2.222, 6.166, 13.696], [1.795, 1.841, 15.456], [3.439, 4.882, 15.454], [0.877, 6.75, 15.446], [4.351, 2.577, 15.434], [3.73, 7.208, 15.43], [1.179, 4.429, 15.458], [4.795, 5.464, 17.242], [3.157, 1.269, 17.242], [0.581, 3.133, 17.242], [2.859, 3.579, 17.241], [0.301, 0.817, 17.242], [2.247, 6.189, 17.242], [1.794, 1.839, 19.028], [3.439, 4.88, 19.03], [0.876, 6.747, 19.038], [4.35, 2.574, 19.048], [3.729, 7.205, 19.053], [1.179, 4.426, 19.027], [4.795, 5.414, 20.807], [3.104, 1.296, 20.848], [0.628, 3.117, 20.846], [2.878, 3.609, 20.851], [0.328, 0.832, 20.833], [2.22, 6.161, 20.787]]}}], "notes_on_the_results": {"notes": ["the search could add or remove atoms at the chemical potentials given, as if from a reservoir, and the interface energy includes what that gained; had the two crystals been their only source, with pure elements left over, the same cells would give 3.94 J/m², or less if those elements reacted in turn"]}, "run_times": ["structure search with the learned potential PET-MAD, 3 runs (160 to 250 atoms): 1,071 to 2,026 s each on 16 vCPUs (AMD EPYC).", "r²SCAN relaxation in our DFT code, 2 runs (160 to 172 atoms): 176 to 579 s each on 16 vCPUs (AMD EPYC).", "r²SCAN single point in our DFT code (160 atoms): 336 s on 16 vCPUs (AMD EPYC).", "r²SCAN single point in our DFT code (172 atoms): 174 s on 16 vCPUs (AMD EPYC)."]}